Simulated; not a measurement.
{"formula": "CdGeAs2", "space_group": "I-42d", "property": "relaxed structure and ground state", "method": {"name": "r²SCAN-L", "program": "VASP 6.6.1", "in_general": "The crystal is relaxed with density functional theory in VASP, a plane-wave PAW code, using r²SCAN-L, a meta-GGA functional that takes the density's Laplacian in place of the orbitals' kinetic energy, with spin. DFT starts from a learned potential's guess (PET-MAD or PET-OMat) where that lies near the starting structure, and from the starting structure too where the guess goes far. A few collinear magnetic orders are tried wherever a moment survives, and the relaxation keeps the starting symmetry unless such an order lowers it. All this is at 0 K, for perfectly ordered crystals, without zero-point energy, spin–orbit coupling, a Hubbard U or long-range dispersion forces. VASP gives the energies, forces and stresses, and our own optimiser moves the atoms and the cell, with the stress corrected for the finite cutoff. With moments it converges badly in VASP at these settings. In our tests on 16 small magnets a tenth of its runs failed, and only four crystals had a result after four or more hours on 16 CPUs. Four elements that it doesn't take here converged in it to energies that seem too low by over 0.1 eV per atom, and a compound could do the same.", "caveats": ["In our tests this functional took one or more elements, which it isn't run on, to energies that seem too low by over 0.1 eV per atom. A compound could do the same."]}, "structure": {"cell": {"a": 6.023, "c": 11.349}, "sites": [["Cd", "4a", 0, 0, 0], ["Ge", "4b", 0, 0, 0.5], ["As", "8d", 0.2789, 0.25, 0.125]], "relaxed_in": "r²SCAN-L", "starting_structure": "a calculated one from the Materials Project", "before_relaxation": {"space_group": "I-42d", "cell": {"a": 5.978, "c": 11.329}, "sites": [["Cd", "4a", 0, 0, 0], ["Ge", "4b", 0, 0, 0.5], ["As", "8d", 0.2788, 0.25, 0.125]]}}, "values": {"volume_Å3_per_atom": 25.73, "density_g_per_cm3": 5.4, "formation_energy_eV_per_atom": -0.116, "band_gap_eV": 0.0, "magnetic_order": "none"}, "notes_on_the_results": {"notes": ["Relaxed CdGeAs₂: space group I-42d, 8 atoms in the primitive cell, 25.73 Å³ per atom, 5.40 g/cm³", "Neighbours: Cd has 4 As at 2.66 Å [CdAs₄ tetrahedron, angles 106 to 116°]. Ge has 4 As at 2.46 Å [GeAs₄ tetrahedron]. As has 2 Ge at 2.46 Å and 2 Cd at 2.66 Å.", "Formation energy: −0.116 eV per atom, from hcp Cd (space group P6_3/mmc), Ge (space group Fd-3m) and grey As (space group R-3m).", "Magnetism: no moments survive from a start with parallel spins.", "Band gap (r²SCAN-L): none, or under 0.05 eV, as the valence and conduction bands touch or nearly do. They are at most 0.02 eV apart, and the search goes no further. The density of states at the Fermi level, averaged over about 0.1 eV, is under 0.02 per eV per atom."]}, "run_times": {"this_calculation": ["VASP, r²SCAN-L single point, 3 runs (8 atoms): from 1.8 min (3×3×3 k-mesh, spin-polarised, light settings) to 16 min (128 k-points) on 4 vCPUs, summing to 32 min.", "The learned potential PET-OMat, finite-difference Hessian to precondition DFT's relaxation (8 atoms): 12 s on 4 vCPUs (AMD EPYC).", "VASP, r²SCAN-L relaxation (8 atoms, 5×5×5 k-mesh, 7 steps): 32 min on 16 vCPUs (Intel Xeon).", "VASP, r²SCAN-L single point with band energies (8 atoms, 5×5×5 k-mesh, bands at 284 k-points): 8.4 min on 16 vCPUs (Intel Xeon).", "Together these used 13 vCPU-hours."]}}